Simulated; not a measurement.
{"subject": "Diffusion of the O interstitial, at charge 0, along the (-111) twin boundary of ZrO2 (monoclinic)", "series": ["Interstitials diffusing along the (-111) twin boundary of ZrO2 (monoclinic), in which the moving element or its charge changes", "Diffusion of the O interstitial, at charge 0, along grain boundaries of ZrO2 (monoclinic), in which the boundary changes"], "method": "Plane-wave PAW r²SCAN, at a cutoff of 540 eV, with no spin–orbit coupling, zero-point energy, tunnelling or entropy. The periodic cell has 360 sites and one defect, 12.0 Å from its images. Its size is fixed, as are the atoms at its second boundary, 17.1 Å away on one side and 14.5 Å on the other side. The perfect crystal's cell has 240 sites, and meshes that are about as dense. A learned potential proposed the defect's forms and the hops between them, some of several atoms at once, within about 4.5 Å of the boundary. An optimiser of ours then relaxed on r²SCAN's forces the forms that might be lowest, and the forms and saddles of the lowest routes, aiming at 0.03 eV/Å, on 2 k-points and with a Gaussian smearing of 0.01 eV. Those runs had no spin. For some lesser hop it found only a path that stays under the route's top, and no saddle. Hops in which atoms pass from site to site in a ring round the cell were left out. Each relaxed hop was traced from end to end, in steps that move no atom by more than about 0.7 Å, so a short one may have no points but its ends and its top. No frequencies were calculated. Each energy is a single point on 2 k-points, with a search for lower electronic states, extrapolated from a smearing of 0.01 eV. In the hybrids that search is the program's lighter one. The other methods are such single points on r²SCAN's deciding structures, on 2 k-points, scaled to their own volume of ZrO2: HSE06 (510 eV, lengths × 0.9964), DD-PBE0 (510 eV, lengths × 0.998) and PBEsol (510 eV, lengths × 0.9955). Lengths, charges and moments are r²SCAN's. DD-PBE0 is a dielectric-dependent hybrid, whose share of exact exchange, 0.206, is one over r²SCAN's electronic permittivity of the host. Levels are means over the k-points, counted from the perfect crystal's valence edge. One with little share near the defect is the host's. A route is a chain of hops that carries the defect on without end, at least partly along the named direction, and its migration barrier is its highest point over that defect's lowest form. Of the host's atoms only O was sent from site to site, so forms and routes with antisites weren't sought, though any that turned up count. They could raise or lower the barrier. The clean boundary has the crystal's composition, and a strongly bound defect may mean that a real one doesn't. Each migration barrier counts from the lowest state in its own cell, so where the boundary binds the mover it can have a higher one than the crystal and still carry more.", "known_errors": "In random cases with a gap, a second search, twice as hard and on another potential, changed the easiest direction's value by 0.14 eV on average (10% of the mean value), and by over 0.1 eV in 2 of 12, and the other direction's by 0.05 eV on average (3% of the mean value), and by over 0.1 eV in 1 of 10. In tests, mostly of metals' grain boundaries, a new search in a cell of about twice the area changed the easiest direction's value by 0.15 eV on average (8% of the mean value), and by over 0.1 eV in 7 of 12, and the other direction's by 0.13 eV on average (6% of the mean value), and by over 0.1 eV in 3 of 11. One ordered boundary or interface at 0 K isn't a real one, which is more disordered and has many routes.", "lab_check": "This sort missed its lab check, of migration barriers in oxides. The mean error of r²SCAN was 2.69 eV for 6 measured activation energies, none in HfO₂ (75% of their size, with all of ours too low). Differences between movers in one oxide were off by 2.33 eV, or 166% of their measured size. A measured one can include the cost of forming the defect, which a migration barrier doesn't.", "clean_boundary": {"method": "r²SCAN", "crystal": "monoclinic", "disorientation_deg": 105.18, "energy_J_m2": 0.85, "excess_volume_A": -0.06, "work_of_separation_J_m2": 1.47, "roomiest_hole_radius_A": 2.1, "roomiest_hole_radius_in_the_bulk_A": 2.04, "repeat_in_coincidence_cells": 1, "found_by": "A search of 4,340 trials on interatomic potentials, ranked by the learned PET-MAD, varied the grains' slide, the boundary's number of atoms and its repeat, at the crystal's composition. r²SCAN relaxed the lowest candidates, and this is the lowest of those that ended soundly, or the simplest that ties with it.", "electron's_potential_in_the_upper_grain_over_the_lower_eV": 0.1}, "gap_of_the_perfect_crystal_eV": {"r²SCAN": 4.15, "HSE06": 5.25, "DD-PBE0": 5.58, "PBEsol": 3.64}, "doubts": ["Some of these results are doubtful; see the notes after them."], "in_the_perfect_crystal": [{"defect": "the O interstitial", "searched": {"PET-MAD": {"starts": 114, "forms": 6, "paths": 287}, "r²SCAN": {"forms": 4, "paths": 1, "further_tops_looked_at": 18}}, "forms": [{"form": "A", "O_atom_farthest_off_a_site": {"neighbours_A": {"O": [1.47]}, "next_atom_beyond_those_A": 2.2, "Voronoi_volume_A3": 10.9, "from_the_nearest_O_site_A": 0.78, "Bader_charge_e": -0.71}, "levels": {"r²SCAN": {"highest_filled": {"eV": 0.12, "share_near_the_defect": 0.51}, "lowest_empty": {"eV": 4.29, "share_near_the_defect": 0.05}}, "HSE06": {"highest_filled": {"eV": 0.08, "share_near_the_defect": 0.35}, "lowest_empty": {"eV": 5.41, "share_near_the_defect": 0.05}}}, "over_the_lowest_form_eV": {"r²SCAN": 0.0}}, {"form": "B", "O_atom_farthest_off_a_site": {"neighbours_A": {"O": [1.44]}, "next_atom_beyond_those_A": 2.1, "Voronoi_volume_A3": 10.3, "from_the_nearest_O_site_A": 1.09, "Bader_charge_e": -0.64}, "host_atoms_well_off_their_sites": 1, "levels": {"r²SCAN": {"highest_filled": {"eV": -0.03, "share_near_the_defect": 0.21}, "lowest_empty": {"eV": 4.23, "share_near_the_defect": 0.04}}}, "over_the_lowest_form_eV": {"r²SCAN": 0.84}}, {"form": "C", "O_atom_farthest_off_a_site": {"neighbours_A": {"O": [1.46]}, "next_atom_beyond_those_A": 2.11, "Voronoi_volume_A3": 9.9, "from_the_nearest_O_site_A": 0.85, "Bader_charge_e": -0.74}, "host_atoms_well_off_their_sites": 1, "levels": {"r²SCAN": {"highest_filled": {"eV": -0.02, "share_near_the_defect": 0.2}, "lowest_empty": {"eV": 4.22, "share_near_the_defect": 0.05}}}, "over_the_lowest_form_eV": {"r²SCAN": 1.01}}, {"form": "D", "O_atom_farthest_off_a_site": {"neighbours_A": {"O": [1.42]}, "next_atom_beyond_those_A": 2.17, "Voronoi_volume_A3": 10.2, "from_the_nearest_O_site_A": 0.86, "Bader_charge_e": -0.69}, "host_atoms_well_off_their_sites": 1, "levels": {"r²SCAN": {"highest_filled": {"eV": -0.07, "share_near_the_defect": 0.21}, "lowest_empty": {"eV": 4.19, "share_near_the_defect": 0.06}}}, "over_the_lowest_form_eV": {"r²SCAN": 1.03}}], "main_hops": [{"hop": 1, "between_forms": ["A", "A"], "atoms_that_move_A": [["O", 2.03]], "O_at_the_top": {"neighbours_A": {"O": [1.79, 1.89], "Zr": [2.05]}, "next_atom_beyond_those_A": 2.4, "Voronoi_volume_A3": 10.8, "Bader_charge_e": -0.68}, "levels": {"r²SCAN": {"highest_filled": {"eV": 0.08, "share_near_the_defect": 0.58}, "lowest_empty": {"eV": 2.75, "share_near_the_defect": 0.94}}, "HSE06": {"highest_filled": {"eV": 0.19, "share_near_the_defect": 0.73}, "lowest_empty": {"eV": 4.02, "share_near_the_defect": 0.93}}}, "top_over_its_two_ends_eV": {"r²SCAN": [0.95, 0.95]}, "top_over_the_lowest_form_eV": {"r²SCAN": 0.95}}], "lowest_route_in_any_direction": {"hops_in_a_repeat": 2, "repeat_A": 5.33, "highest_hop": 1, "migration_barrier_eV": {"r²SCAN": 0.95, "HSE06": 1.3, "DD-PBE0": 1.23, "PBEsol": 0.81}}}], "structures": {"of": "the O interstitial, at the boundary, relaxed in r²SCAN", "cell_A": [[10.3094, -6.578, 0.0], [10.0353, 6.578, 0.0], [3.0369, 1.3184, 31.6269]], "boundary_at_z_A": 15.81, "symbols": "Zr Zr Zr Zr Zr Zr Zr Zr Zr Zr Zr Zr Zr Zr Zr O O O O O O O O O O O O O O O O O O O O O O O O O O O O O O O O O Zr Zr Zr Zr Zr Zr Zr Zr Zr Zr Zr Zr Zr Zr Zr Zr Zr Zr Zr Zr Zr Zr Zr Zr Zr Zr Zr Zr Zr Zr Zr Zr Zr Zr Zr Zr Zr Zr Zr Zr Zr Zr Zr Zr Zr Zr Zr Zr Zr Zr Zr Zr Zr Zr Zr Zr Zr Zr Zr Zr Zr Zr Zr Zr Zr Zr Zr Zr Zr Zr Zr Zr Zr Zr Zr Zr Zr Zr Zr Zr Zr Zr Zr Zr Zr Zr Zr Zr Zr Zr Zr Zr Zr Zr Zr Zr Zr Zr Zr Zr Zr Zr Zr Zr Zr O O O O O O O O O O O O O O O O O O O O O O O O O O O O O O O O O O O O O O O O O O O O O O O O O O O O O O O O O O O O O O O O O O O O O O O O O O O O O O O O O O O O O O O O O O O O O O O O O O O O O O O O O O O O O O O O O O O O O O O O O O O O O O O O O O O O O O O O O O O O O O O O O O O O O O O O O O O O O O O O O O O O O O O O O O O O O O O O O O O O O O O O O O O O O O O O O O O O O O O O O O O O O O O O", "lowest_form_A": [[4.74, 4.85, 0.53], [8.14, 2.15, 29.0], [6.35, 5.11, 29.28], [9.8, 5.69, 29.49], [4.66, 2.11, 29.65], [11.52, 4.85, 0.53], [14.92, 2.15, 29.0], [13.13, 5.11, 29.28], [16.59, 5.69, 29.49], [11.44, 2.11, 29.65], [18.3, 4.85, 0.53], [21.7, 2.15, 29.0], [19.92, 5.11, 29.28], [23.37, 5.69, 29.49], [18.23, 2.11, 29.65], [6.68, 3.96, 0.04], [1.56, 0.5, 0.26], [4.55, 2.66, 0.43], [6.22, 3.06, 28.46], [11.67, 6.52, 28.69], [8.37, 4.24, 29.06], [4.51, 4.2, 29.84], [7.84, 6.51, 29.96], [6.7, 1.3, 30.26], [9.48, 2.33, 30.48], [5.84, 5.93, 31.31], [13.46, 3.96, 0.04], [8.34, 0.5, 0.26], [11.33, 2.66, 0.43], [13.0, 3.06, 28.46], [18.45, 6.52, 28.69], [15.15, 4.24, 29.06], [11.3, 4.2, 29.84], [14.62, 6.51, 29.96], [13.48, 1.3, 30.26], [16.26, 2.33, 30.48], [12.63, 5.93, 31.31], [20.24, 3.96, 0.04], [15.12, 0.5, 0.26], [18.11, 2.66, 0.43], [19.78, 3.06, 28.46], [25.24, 6.52, 28.69], [21.93, 4.24, 29.06], [18.08, 4.2, 29.84], [21.4, 6.51, 29.96], [20.26, 1.3, 30.26], [23.04, 2.33, 30.48], [19.41, 5.93, 31.31], [6.59, 1.86, 0.73], [3.34, 1.18, 1.13], [8.31, 4.82, 1.24], [1.47, 2.4, 3.72], [6.53, 6.0, 4.0], [3.25, 5.36, 4.16], [5.03, 2.42, 4.41], [8.27, 6.56, 6.9], [3.26, 3.61, 7.15], [6.76, 2.96, 7.33], [5.0, 6.58, 7.58], [5.0, 4.14, 10.08], [6.76, 1.21, 10.32], [3.48, 0.54, 10.5], [8.54, 4.17, 10.74], [8.48, 1.76, 13.25], [6.75, 5.47, 13.34], [3.34, 4.75, 13.74], [5.26, 1.58, 13.95], [8.43, 5.8, 16.46], [3.32, 2.39, 16.7], [6.74, 2.83, 16.78], [4.97, 5.79, 17.08], [8.42, 1.57, 19.56], [6.65, 4.51, 19.8], [9.93, 5.19, 19.99], [4.92, 1.54, 20.21], [4.91, 3.96, 22.7], [9.92, 6.91, 22.98], [3.18, 0.98, 23.13], [8.18, 3.94, 23.39], [8.18, 6.36, 25.9], [9.94, 2.7, 26.11], [6.44, 3.38, 26.29], [11.44, 6.33, 26.54], [13.37, 1.86, 0.73], [10.12, 1.18, 1.13], [15.09, 4.82, 1.24], [8.25, 2.4, 3.72], [13.31, 6.0, 4.0], [10.03, 5.36, 4.16], [11.81, 2.42, 4.41], [15.05, 6.56, 6.9], [10.04, 3.62, 7.15], [13.54, 2.96, 7.34], [11.78, 6.58, 7.58], [11.78, 4.15, 10.08], [13.55, 1.2, 10.32], [10.26, 0.57, 10.49], [15.3, 4.17, 10.78], [15.27, 1.76, 13.26], [13.44, 5.39, 13.47], [10.21, 4.71, 13.72], [12.05, 1.74, 13.95], [15.22, 5.75, 16.45], [10.05, 2.19, 16.63], [13.51, 2.79, 16.85], [11.74, 5.71, 17.07], [15.2, 1.57, 19.59], [13.43, 4.53, 19.83], [16.71, 5.19, 20.0], [11.7, 1.54, 20.22], [11.69, 3.96, 22.71], [16.7, 6.91, 22.97], [9.95, 0.98, 23.13], [14.96, 3.94, 23.4], [14.96, 6.36, 25.89], [16.73, 2.71, 26.11], [13.22, 3.38, 26.3], [18.23, 6.33, 26.54], [20.15, 1.86, 0.73], [16.9, 1.18, 1.13], [21.87, 4.82, 1.24], [15.04, 2.4, 3.72], [20.09, 6.0, 4.0], [16.81, 5.36, 4.16], [18.59, 2.42, 4.42], [21.83, 6.56, 6.9], [16.82, 3.62, 7.16], [20.32, 2.96, 7.34], [18.56, 6.59, 7.58], [18.54, 4.15, 10.07], [20.33, 1.21, 10.32], [17.05, 0.58, 10.47], [22.1, 4.16, 10.75], [22.06, 1.74, 13.24], [20.24, 5.42, 13.36], [17.01, 4.7, 13.74], [18.87, 1.75, 13.97], [21.98, 5.82, 16.48], [16.86, 2.22, 16.66], [20.31, 2.79, 16.83], [18.51, 5.75, 17.11], [22.01, 1.54, 19.55], [20.23, 4.51, 19.81], [23.5, 5.19, 19.98], [18.49, 1.54, 20.22], [18.48, 3.95, 22.71], [23.48, 6.91, 22.97], [16.74, 0.98, 23.14], [21.75, 3.94, 23.4], [21.74, 6.36, 25.89], [23.51, 2.7, 26.11], [20.0, 3.38, 26.29], [25.0, 6.33, 26.54], [5.28, 0.3, 1.25], [1.74, 2.63, 1.59], [6.32, 5.72, 1.83], [3.52, 4.88, 2.16], [6.29, 2.34, 2.8], [3.49, 1.48, 3.19], [8.07, 4.61, 3.43], [1.3, 0.35, 3.83], [5.22, 4.47, 4.35], [5.25, 0.21, 4.74], [3.02, 3.32, 4.93], [6.97, 2.51, 5.32], [6.31, 6.48, 6.0], [3.48, 5.64, 6.37], [4.78, 2.2, 6.58], [8.06, 4.51, 7.0], [1.95, 2.06, 7.48], [5.23, 4.37, 7.91], [6.53, 0.93, 8.11], [6.96, 6.67, 8.48], [3.05, 4.05, 9.18], [6.98, 3.24, 9.55], [4.76, 6.37, 9.74], [4.79, 2.1, 10.15], [8.71, 6.23, 10.66], [1.96, 1.96, 11.06], [6.52, 5.1, 11.28], [3.74, 4.25, 11.72], [6.49, 1.7, 12.33], [3.69, 0.82, 12.67], [8.28, 3.96, 12.9], [4.78, 6.26, 13.32], [5.47, 3.84, 13.97], [8.5, 6.13, 14.24], [3.36, 2.62, 14.45], [7.19, 1.93, 14.81], [10.39, 5.54, 15.61], [6.44, 6.79, 15.99], [5.14, 1.4, 16.15], [8.62, 3.68, 16.35], [4.65, 3.7, 17.29], [8.18, 1.37, 17.4], [6.87, 4.85, 17.63], [9.68, 5.91, 18.04], [3.64, 1.54, 18.6], [6.46, 2.48, 18.98], [5.14, 5.95, 19.27], [8.65, 3.63, 19.6], [7.94, 6.07, 20.2], [4.68, 3.75, 20.54], [10.16, 7.22, 20.77], [2.95, 1.51, 21.13], [6.88, 4.01, 21.8], [9.7, 4.88, 22.18], [5.15, 1.75, 22.39], [5.12, 6.01, 22.78], [7.97, 1.88, 23.33], [7.94, 6.15, 23.72], [3.39, 3.02, 23.92], [6.21, 3.89, 24.3], [10.14, 6.4, 24.97], [6.19, 7.25, 25.34], [8.41, 4.15, 25.56], [5.15, 1.83, 25.89], [4.44, 4.26, 26.5], [7.96, 1.96, 26.83], [6.64, 5.42, 27.12], [9.46, 6.3, 27.51], [3.43, 2.0, 28.05], [12.07, 0.3, 1.25], [8.52, 2.63, 1.58], [13.1, 5.72, 1.83], [10.3, 4.88, 2.16], [13.07, 2.34, 2.8], [10.27, 1.48, 3.19], [14.86, 4.61, 3.43], [8.08, 0.35, 3.83], [12.0, 4.47, 4.35], [12.03, 0.21, 4.74], [9.8, 3.32, 4.93], [13.75, 2.51, 5.32], [13.09, 6.48, 6.0], [10.26, 5.64, 6.37], [11.56, 2.2, 6.58], [14.85, 4.51, 7.01], [8.72, 2.06, 7.48], [12.02, 4.37, 7.91], [13.31, 0.93, 8.11], [13.74, 6.67, 8.49], [9.82, 4.06, 9.15], [13.78, 3.24, 9.55], [11.54, 6.36, 9.74], [11.58, 2.1, 10.15], [15.5, 6.22, 10.65], [8.71, 1.96, 11.06], [13.3, 5.08, 11.3], [10.48, 4.24, 11.66], [13.3, 1.63, 12.34], [10.49, 0.86, 12.65], [15.05, 3.94, 12.92], [11.5, 6.27, 13.21], [12.19, 3.85, 13.92], [15.35, 6.08, 14.18], [10.09, 2.6, 14.45], [13.99, 2.0, 14.81], [17.18, 5.54, 15.64], [13.19, 6.13, 15.55], [12.02, 1.4, 16.15], [15.34, 3.69, 16.27], [11.52, 3.65, 17.06], [14.96, 1.39, 17.45], [13.67, 4.86, 17.7], [16.44, 5.89, 18.07], [10.41, 1.58, 18.6], [13.22, 2.49, 19.0], [11.9, 5.93, 19.26], [15.43, 3.64, 19.62], [14.73, 6.07, 20.26], [11.46, 3.75, 20.55], [16.94, 7.23, 20.77], [9.73, 1.5, 21.13], [13.66, 3.99, 21.82], [16.49, 4.88, 22.19], [11.92, 1.74, 22.39], [11.9, 6.01, 22.77], [14.75, 1.88, 23.34], [14.73, 6.15, 23.71], [10.17, 3.01, 23.92], [12.99, 3.9, 24.31], [16.92, 6.4, 24.97], [12.97, 7.25, 25.33], [15.2, 4.15, 25.56], [11.93, 1.83, 25.89], [11.22, 4.26, 26.51], [14.74, 1.96, 26.83], [13.42, 5.42, 27.12], [16.24, 6.3, 27.51], [10.21, 2.0, 28.05], [18.85, 0.3, 1.25], [15.3, 2.63, 1.59], [19.88, 5.72, 1.83], [17.08, 4.88, 2.16], [19.86, 2.34, 2.8], [17.06, 1.48, 3.19], [21.64, 4.61, 3.43], [14.86, 0.35, 3.83], [18.78, 4.47, 4.35], [18.82, 0.21, 4.74], [16.59, 3.32, 4.93], [20.53, 2.52, 5.32], [19.87, 6.48, 6.0], [17.04, 5.64, 6.38], [18.34, 2.2, 6.58], [21.63, 4.51, 7.02], [15.51, 2.06, 7.48], [18.8, 4.37, 7.91], [20.1, 0.93, 8.11], [20.52, 6.68, 8.49], [16.6, 4.06, 9.17], [20.56, 3.25, 9.56], [18.32, 6.37, 9.74], [18.36, 2.1, 10.12], [22.28, 6.21, 10.65], [15.51, 1.96, 11.07], [20.08, 5.1, 11.29], [17.28, 4.24, 11.69], [20.07, 1.71, 12.32], [17.28, 0.86, 12.65], [21.83, 3.95, 12.89], [18.31, 6.28, 13.24], [19.06, 3.92, 14.06], [22.04, 6.07, 14.23], [16.93, 2.63, 14.44], [20.81, 1.98, 14.79], [23.96, 5.53, 15.63], [19.95, 6.6, 15.84], [18.86, 1.42, 16.17], [22.12, 3.74, 16.24], [18.33, 3.67, 17.07], [21.83, 1.36, 17.35], [20.45, 4.86, 17.66], [23.22, 5.95, 18.06], [17.19, 1.64, 18.63], [20.04, 2.46, 18.97], [18.69, 5.94, 19.28], [22.24, 3.62, 19.55], [21.51, 6.06, 20.23], [18.25, 3.74, 20.54], [23.72, 7.22, 20.78], [16.52, 1.49, 21.15], [20.46, 3.99, 21.8], [23.27, 4.88, 22.18], [18.72, 1.75, 22.4], [18.68, 6.01, 22.77], [21.54, 1.88, 23.34], [21.51, 6.15, 23.71], [16.96, 3.01, 23.92], [19.78, 3.9, 24.3], [23.7, 6.4, 24.97], [19.75, 7.25, 25.33], [21.98, 4.15, 25.56], [18.71, 1.83, 25.89], [18.01, 4.27, 26.5], [21.53, 1.96, 26.83], [20.2, 5.42, 27.12], [23.02, 6.3, 27.51], [16.99, 2.0, 28.05], [6.17, 4.38, 15.14]], "top_of_the_easiest_route_A": [[4.74, 4.85, 0.53], [8.14, 2.15, 29.0], [6.35, 5.11, 29.28], [9.8, 5.69, 29.49], [4.66, 2.11, 29.65], [11.52, 4.85, 0.53], [14.92, 2.15, 29.0], [13.13, 5.11, 29.28], [16.59, 5.69, 29.49], [11.44, 2.11, 29.65], [18.3, 4.85, 0.53], [21.7, 2.15, 29.0], [19.92, 5.11, 29.28], [23.37, 5.69, 29.49], [18.23, 2.11, 29.65], [6.68, 3.96, 0.04], [1.56, 0.5, 0.26], [4.55, 2.66, 0.43], [6.22, 3.06, 28.46], [11.67, 6.52, 28.69], [8.37, 4.24, 29.06], [4.51, 4.2, 29.84], [7.84, 6.51, 29.96], [6.7, 1.3, 30.26], [9.48, 2.33, 30.48], [5.84, 5.93, 31.31], [13.46, 3.96, 0.04], [8.34, 0.5, 0.26], [11.33, 2.66, 0.43], [13.0, 3.06, 28.46], [18.45, 6.52, 28.69], [15.15, 4.24, 29.06], [11.3, 4.2, 29.84], [14.62, 6.51, 29.96], [13.48, 1.3, 30.26], [16.26, 2.33, 30.48], [12.63, 5.93, 31.31], [20.24, 3.96, 0.04], [15.12, 0.5, 0.26], [18.11, 2.66, 0.43], [19.78, 3.06, 28.46], [25.24, 6.52, 28.69], [21.93, 4.24, 29.06], [18.08, 4.2, 29.84], [21.4, 6.51, 29.96], [20.26, 1.3, 30.26], [23.04, 2.33, 30.48], [19.41, 5.93, 31.31], [6.59, 1.86, 0.73], [3.34, 1.18, 1.13], [8.31, 4.82, 1.24], [1.47, 2.41, 3.72], [6.53, 6.01, 3.99], [3.25, 5.38, 4.16], [5.02, 2.44, 4.41], [8.26, 6.59, 6.88], [3.25, 3.64, 7.14], [6.75, 2.98, 7.32], [4.99, 6.61, 7.56], [4.98, 4.18, 10.05], [6.75, 1.25, 10.31], [3.47, 0.59, 10.48], [8.52, 4.21, 10.72], [8.47, 1.8, 13.22], [6.7, 5.51, 13.33], [3.37, 5.01, 13.66], [5.29, 1.55, 13.98], [8.44, 5.78, 16.45], [3.33, 2.37, 16.7], [6.74, 2.77, 16.84], [4.96, 5.8, 17.11], [8.44, 1.55, 19.58], [6.66, 4.51, 19.81], [9.94, 5.18, 20.0], [4.92, 1.53, 20.23], [4.92, 3.95, 22.71], [9.93, 6.9, 22.98], [3.18, 0.98, 23.13], [8.18, 3.93, 23.4], [8.18, 6.35, 25.9], [9.95, 2.7, 26.12], [6.44, 3.38, 26.3], [11.45, 6.33, 26.54], [13.37, 1.86, 0.73], [10.12, 1.18, 1.13], [15.09, 4.82, 1.24], [8.25, 2.41, 3.72], [13.31, 6.01, 3.99], [10.03, 5.38, 4.16], [11.8, 2.44, 4.4], [15.04, 6.59, 6.89], [10.03, 3.64, 7.13], [13.53, 2.98, 7.32], [11.77, 6.61, 7.57], [11.77, 4.19, 10.05], [13.54, 1.24, 10.31], [10.26, 0.61, 10.47], [15.28, 4.22, 10.74], [15.26, 1.87, 13.22], [13.42, 5.43, 13.45], [10.19, 4.72, 13.69], [12.03, 1.8, 13.93], [15.24, 5.7, 16.45], [10.04, 2.18, 16.63], [13.53, 2.82, 16.84], [11.74, 5.66, 17.07], [15.21, 1.57, 19.59], [13.44, 4.52, 19.85], [16.72, 5.17, 20.02], [11.7, 1.53, 20.22], [11.7, 3.95, 22.72], [16.71, 6.91, 22.98], [9.96, 0.97, 23.14], [14.97, 3.93, 23.41], [14.96, 6.36, 25.9], [16.73, 2.7, 26.12], [13.22, 3.38, 26.3], [18.23, 6.33, 26.54], [20.15, 1.86, 0.73], [16.9, 1.18, 1.13], [21.87, 4.82, 1.24], [15.03, 2.41, 3.72], [20.09, 6.01, 3.99], [16.81, 5.38, 4.16], [18.58, 2.44, 4.41], [21.82, 6.59, 6.89], [16.81, 3.64, 7.14], [20.31, 2.98, 7.32], [18.55, 6.62, 7.57], [18.54, 4.19, 10.05], [20.31, 1.24, 10.3], [17.03, 0.62, 10.45], [22.1, 4.19, 10.75], [22.02, 1.75, 13.24], [20.23, 5.44, 13.33], [17.02, 4.73, 13.71], [18.83, 1.76, 13.96], [21.98, 5.83, 16.47], [16.87, 2.17, 16.65], [20.33, 2.77, 16.8], [18.52, 5.71, 17.12], [22.01, 1.53, 19.55], [20.24, 4.49, 19.81], [23.5, 5.18, 20.0], [18.5, 1.53, 20.22], [18.48, 3.94, 22.71], [23.49, 6.91, 22.98], [16.74, 0.97, 23.14], [21.75, 3.93, 23.4], [21.74, 6.35, 25.9], [23.51, 2.7, 26.11], [20.0, 3.38, 26.3], [25.01, 6.33, 26.54], [5.28, 0.3, 1.25], [1.73, 2.64, 1.58], [6.32, 5.72, 1.83], [3.52, 4.88, 2.15], [6.29, 2.35, 2.79], [3.49, 1.49, 3.18], [8.07, 4.62, 3.42], [1.3, 0.36, 3.81], [5.22, 4.49, 4.36], [5.25, 0.22, 4.73], [3.02, 3.34, 4.93], [6.96, 2.52, 5.31], [6.3, 6.52, 5.98], [3.47, 5.66, 6.36], [4.77, 2.22, 6.57], [8.05, 4.54, 6.97], [1.94, 2.09, 7.48], [5.22, 4.4, 7.89], [6.53, 0.96, 8.1], [6.95, 6.68, 8.47], [3.03, 4.09, 9.16], [6.97, 3.28, 9.53], [4.75, 6.41, 9.73], [4.78, 2.14, 10.12], [8.68, 6.27, 10.62], [1.93, 2.0, 11.05], [6.51, 5.14, 11.28], [3.73, 4.33, 11.68], [6.49, 1.72, 12.33], [3.72, 0.86, 12.58], [8.25, 3.98, 12.89], [4.76, 6.39, 13.19], [5.5, 4.06, 14.2], [8.47, 6.12, 14.21], [3.0, 1.55, 14.85], [7.17, 1.96, 14.82], [10.39, 5.52, 15.59], [6.39, 6.64, 15.84], [5.19, 1.3, 16.26], [8.56, 3.66, 16.31], [4.78, 3.72, 17.12], [8.18, 1.35, 17.42], [6.89, 4.86, 17.65], [9.69, 5.86, 18.04], [3.64, 1.58, 18.62], [6.46, 2.47, 18.99], [5.13, 5.94, 19.28], [8.66, 3.62, 19.6], [7.96, 6.06, 20.21], [4.68, 3.74, 20.55], [10.16, 7.21, 20.78], [2.95, 1.49, 21.14], [6.89, 4.0, 21.8], [9.7, 4.87, 22.19], [5.15, 1.74, 22.4], [5.12, 6.01, 22.79], [7.98, 1.88, 23.33], [7.95, 6.14, 23.72], [3.39, 3.01, 23.92], [6.21, 3.89, 24.3], [10.14, 6.39, 24.97], [6.19, 7.24, 25.34], [8.41, 4.15, 25.56], [5.15, 1.83, 25.89], [4.44, 4.26, 26.5], [7.96, 1.96, 26.83], [6.64, 5.42, 27.12], [9.46, 6.3, 27.51], [3.43, 2.0, 28.05], [12.07, 0.3, 1.25], [8.52, 2.64, 1.58], [13.1, 5.72, 1.83], [10.3, 4.88, 2.15], [13.07, 2.35, 2.79], [10.27, 1.49, 3.18], [14.85, 4.62, 3.42], [8.08, 0.36, 3.81], [12.0, 4.49, 4.36], [12.03, 0.22, 4.73], [9.8, 3.34, 4.92], [13.75, 2.51, 5.31], [13.08, 6.52, 5.98], [10.26, 5.66, 6.36], [11.55, 2.22, 6.57], [14.84, 4.53, 6.97], [8.72, 2.09, 7.47], [12.01, 4.4, 7.89], [13.3, 0.95, 8.1], [13.73, 6.68, 8.47], [9.8, 4.1, 9.12], [13.76, 3.26, 9.52], [11.52, 6.4, 9.72], [11.56, 2.14, 10.13], [15.5, 6.26, 10.62], [8.7, 2.0, 11.05], [13.29, 5.12, 11.24], [10.44, 4.3, 11.62], [13.29, 1.65, 12.32], [10.46, 0.9, 12.64], [15.04, 3.99, 12.88], [11.48, 6.3, 13.2], [12.13, 3.85, 13.72], [15.34, 6.09, 14.19], [10.07, 2.63, 14.46], [13.97, 2.11, 14.78], [17.19, 5.53, 15.63], [13.23, 5.58, 15.54], [12.03, 1.42, 16.14], [15.41, 3.64, 16.36], [11.5, 3.64, 17.1], [14.96, 1.37, 17.43], [13.7, 4.85, 17.78], [16.48, 5.82, 18.08], [10.42, 1.57, 18.6], [13.23, 2.47, 19.0], [11.9, 5.92, 19.27], [15.44, 3.61, 19.67], [14.74, 6.06, 20.26], [11.46, 3.74, 20.56], [16.95, 7.22, 20.78], [9.74, 1.49, 21.14], [13.66, 3.98, 21.84], [16.5, 4.87, 22.21], [11.93, 1.74, 22.4], [11.9, 6.01, 22.78], [14.76, 1.87, 23.34], [14.73, 6.14, 23.72], [10.17, 3.01, 23.93], [12.99, 3.9, 24.32], [16.92, 6.4, 24.98], [12.97, 7.25, 25.34], [15.2, 4.15, 25.57], [11.93, 1.83, 25.89], [11.22, 4.26, 26.51], [14.75, 1.96, 26.83], [13.42, 5.42, 27.12], [16.24, 6.3, 27.51], [10.21, 1.99, 28.05], [18.85, 0.3, 1.25], [15.3, 2.64, 1.58], [19.88, 5.72, 1.83], [17.08, 4.88, 2.15], [19.85, 2.35, 2.79], [17.05, 1.49, 3.19], [21.64, 4.62, 3.42], [14.86, 0.36, 3.81], [18.78, 4.49, 4.36], [18.81, 0.22, 4.73], [16.58, 3.34, 4.92], [20.53, 2.52, 5.32], [19.86, 6.51, 5.99], [17.04, 5.66, 6.36], [18.33, 2.22, 6.57], [21.62, 4.54, 6.99], [15.5, 2.08, 7.48], [18.79, 4.4, 7.89], [20.09, 0.96, 8.09], [20.52, 6.7, 8.48], [16.59, 4.1, 9.14], [20.54, 3.28, 9.54], [18.32, 6.4, 9.74], [18.34, 2.14, 10.1], [22.26, 6.25, 10.65], [15.5, 2.02, 11.05], [20.08, 5.12, 11.29], [17.27, 4.27, 11.66], [20.04, 1.69, 12.32], [17.27, 0.9, 12.63], [21.88, 3.97, 12.92], [18.3, 6.32, 13.24], [19.02, 3.95, 13.97], [22.01, 6.14, 14.21], [16.91, 2.65, 14.44], [20.7, 2.07, 14.78], [23.95, 5.67, 15.62], [19.95, 6.61, 15.87], [18.83, 1.36, 16.18], [22.16, 3.74, 16.2], [18.34, 3.63, 17.02], [21.83, 1.33, 17.34], [20.46, 4.82, 17.65], [23.22, 5.9, 18.06], [17.2, 1.6, 18.62], [20.04, 2.43, 18.97], [18.72, 5.92, 19.29], [22.24, 3.61, 19.56], [21.52, 6.05, 20.23], [18.26, 3.72, 20.54], [23.72, 7.22, 20.78], [16.53, 1.47, 21.14], [20.46, 3.98, 21.8], [23.27, 4.87, 22.19], [18.72, 1.74, 22.4], [18.69, 6.0, 22.78], [21.54, 1.87, 23.34], [21.51, 6.14, 23.72], [16.96, 3.0, 23.93], [19.78, 3.89, 24.3], [23.7, 6.4, 24.98], [19.75, 7.24, 25.34], [21.98, 4.15, 25.57], [18.72, 1.83, 25.89], [18.01, 4.26, 26.5], [21.53, 1.96, 26.83], [20.2, 5.42, 27.12], [23.02, 6.3, 27.51], [16.99, 2.0, 28.05], [4.09, 3.18, 14.48]]}, "notes_on_the_results": {"doubts": ["The migration barrier in the easiest direction may be too high, as a route that might be lower wasn't finished.", "The migration barrier along [101] may be too high, as a route that might be lower wasn't finished.", "The migration barrier along the normal to [101] may be too high, as a route that might be lower wasn't finished."]}, "run_times": ["search for forms and paths on the learned potential PET-MAD, 2 runs (241 to 361 atoms): 41 to 11,288 s each on 16 vCPUs (Intel Xeon).", "r²SCAN relaxations of forms, paths and saddles in the DFT code, 57 runs (241 to 361 atoms): 56 to 12,180 s each on 16 vCPUs (AMD EPYC, AMD EPYC 9755, Intel Xeon).", "search for forms and paths on the learned potential PET-MAD, 27 runs (241 to 361 atoms): 2 to 15,879 s each on 8 vCPUs (AMD EPYC, Intel Xeon).", "r²SCAN single point, with a search for lower electronic states, in the DFT code, 13 runs (241 to 361 atoms): 31 to 72 s each on one H100.", "HSE06 stresses of the perfect crystal, for its lattice, in the DFT code (12 atoms): 40 s on 16 vCPUs (AMD EPYC).", "HSE06 single point, with a search for lower electronic states, in the DFT code, 5 runs (241 to 361 atoms): 64 to 126 s each on one H100.", "r²SCAN electronic permittivity of the perfect crystal (12 atoms): 41 s on 16 vCPUs (AMD EPYC).", "DD-PBE0 stresses of the perfect crystal, for its lattice, in the DFT code (12 atoms): 44 s on 16 vCPUs (AMD EPYC).", "DD-PBE0 single point, with a search for lower electronic states, in the DFT code, 5 runs (241 to 361 atoms): 73 to 150 s each on one H100.", "PBEsol stresses of the perfect crystal, for its lattice, in the DFT code (12 atoms): 12 s on 16 vCPUs (AMD EPYC).", "PBEsol single point, with a search for lower electronic states, in the DFT code, 4 runs (241 to 361 atoms): 15 to 25 s each on one H100.", "r²SCAN single point, with a search for lower electronic states, in the DFT code, 2 runs (240 to 360 atoms): 30 to 41 s each on one H200.", "HSE06 single point, with a search for lower electronic states, in the DFT code, 2 runs (240 to 360 atoms): 63 to 115 s each on one H200.", "DD-PBE0 single point, with a search for lower electronic states, in the DFT code, 2 runs (240 to 360 atoms): 66 to 132 s each on one H200.", "PBEsol single point, with a search for lower electronic states, in the DFT code, 2 runs (240 to 360 atoms): 16 to 29 s each on one H200.", "r²SCAN band edges of the perfect crystal (12 atoms): 7 s on 16 vCPUs (Intel Xeon).", "HSE06 band edges of the perfect crystal (12 atoms): 17 s on 16 vCPUs (AMD EPYC).", "DD-PBE0 band edges of the perfect crystal (12 atoms): 18 s on 16 vCPUs (AMD EPYC).", "PBEsol band edges of the perfect crystal (12 atoms): 7 s on 16 vCPUs (AMD EPYC).", "r²SCAN relaxations of forms, paths and saddles in the DFT code (241 atoms): 11,079 s on 32 vCPUs (Intel Xeon).", "r²SCAN single point, with a search for lower electronic states, in the DFT code, 4 runs (241 atoms): 616 to 926 s each on 16 vCPUs (AMD EPYC 9755, Intel Xeon).", "PBEsol single point, with a search for lower electronic states, in the DFT code (241 atoms): 250 s on 16 vCPUs (AMD EPYC)."]}